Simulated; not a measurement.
{"material": "amorphous SiO₂/largely crystalline HfO₂ with an oxide layer of 50% La and 50% Lu, at 3.6×10¹⁴ cations/cm²", "family": "thinner and thicker dipole layers between amorphous silica and largely crystalline hafnia", "design": {"dopant": "Lu", "codopant": "La", "share": 50, "cations": 4}, "added_cations_1e14_per_cm2": {"La": 1.81, "Lu": 1.81}, "method": "Learned potentials made this structure. NEP89 quenched the two films, and PET-MAD relaxed them, and then, with every mass set to 25 u, melted the middle of the stack at 5000 K, held it at 3200 K for 4.5 ps, cooled it to 1400 K in 9 ps and then to 100 K, and relaxed it. r²SCAN in our DFT code at 500 eV (PAW, Γ point, dipole correction) then relaxed it for up to 12 steps, towards 0.12 eV/Å. Atoms tagged 0 stayed where the potentials put them, and those tagged 2 moved as one body. The undoped stacks' and crystalline oxides' values were calculated beforehand in our DFT code, with the same PAW files. A threshold shift is the vacuum step of a blank, which is the same stack with a layer of HfO₂, less this stack's. The blank's layer has as many cations as this one. What HSE06 adds to the blank is taken from a blank with eight. No cell was tested for whether bonds still join the silica to the hafnia.", "check_against_measurements": {"summary": "At these doses this method failed its check, on La, Al and Y. With 4 cations their shifts from the blank were 0.165 V off (root mean square), where predicting no shift gives 0.166, and with 12 they were 0.37 V off, against 0.29. From the stack with no layer, which wasn't the check's zero, they were 0.05 and 0.20 V off. At both doses the three came out in the measured order, and differences between them were 0.04 and 0.31 V off, against 0.26 and 0.47 for predicting none. The measured values were interpolated or scaled from other doses. The other elements, and the gap, thickness and energy, are unchecked.", "properties": {}}, "limits": "There is no silicon channel, gate metal or fixed charge, and the layer was put at the interface by hand. The potentials have no explicit long-range electrostatics. PET-MAD's energies favour large dipoles more than r²SCAN's do, so it probably exaggerates differences between layers. The slab's free faces can set its gap. The melt's height is fixed by an assumed volume for each oxide, which the added thickness mostly repeats.", "zero_of_the_shifts": "The blank only adds HfO₂ to HfO₂, which should shift nothing, yet its vacuum step lies 0.21 ± 0.05 V from that of the stack with no layer, for an unknown cause. So the zero of these shifts is unsure by about that much, and those from the blank were mostly more negative than the measured ones.", "cells": 128, "threshold_shift_V": {"mean": -0.319, "standard_error": 0.07}, "added_thickness_angstrom": {"mean": 1.418, "standard_error": 0.022}, "slab_gap_r2SCAN_plus_HSE06_opening_eV": {"mean": 5.015, "standard_error": 0.052}, "energy_per_cation_from_crystalline_oxide_eV": {"mean": -0.241, "standard_error": 0.071}, "single_cells_shifts_V": [-1.07, 0.06, 0.12, 0.3, -1.84, -0.07, -0.57, 0.72, -0.24, -0.95, -0.67, 0.54, -1.18, -0.3, 0.34, -1.9, -0.31, -0.33, 0.08, -1.47, 0.37, -0.34, 0.13, 1.13, 0.22, -0.38, -0.48, -0.86, -0.92, -1.59, -0.19, -0.3, -0.29, 0.49, -1.05, 0.63, -0.82, 0.72, -0.22, -0.71, -0.56, -0.93, -0.32, 0.59, 1.12, 0.2, -1.63, 0.21, -1.57, 0.47, -2.32, -1.63, 1.48, 1.16, 0.63, -2.24, -0.2, -0.0, -0.86, 0.07, 0.07, 0.75, 0.19, 0.68, 0.36, 0.09, -0.77, -0.22, -0.07, 0.62, -2.11, 0.06, -0.61, 0.5, -1.63, -0.26, 1.01, -0.69, -1.72, 0.24, -0.05, 1.18, -1.32, -0.8, -0.24, 0.46, -0.47, -0.52, 0.13, -0.11, 0.73, 0.54, -1.23, 0.02, -0.37, 0.72, -0.11, -0.55, -0.68, 0.07, -0.8, -1.34, -0.56, 0.42, -0.55, -0.37, -0.42, -0.5, -1.07, -0.32, 0.38, 0.19, -1.51, -0.01, -1.82, -0.03, -0.66, -0.87, 0.08, -1.37, -1.29, -1.03, -1.23, -0.71, -0.29, 0.55, -0.19, 0.01], "report": "Means over 128 cells, each ± its standard error. Learned potentials melted, quenched and relaxed them, and r²SCAN relaxed their middles further.\nThreshold shift from the blank: −0.32 ± 0.07 V. Single cells scatter by 0.79 V, with quartiles of −0.81, −0.27 and +0.20 V.\nThat is a dipole of −0.23 ± 0.05 D for each added cation, counted positive where the hafnia's side is positive.\nFrom the stack with no layer, the shift would be −0.11 ± 0.07 V. At this dose that zero came nearer the measurements, on the three elements that were compared.\nFormal ionic charges on the same atoms, with no electronic screening, would give −0.53 ± 0.29 V from the blank.\nIn 4 of the cells, HSE06 at fixed atoms moves the shift by −0.01 ± 0.02 V. That isn't included.\nMeasured with La alone, in other stacks: −55 mV for each 10¹⁴/cm² (Suarez-Segovia et al., IEEE Electron Device Letters), and −0.35 V from a cap of unknown dose (Sato et al., VLSI Symposium 2008).\nNo measured shift was compared for Lu.\nLa: effective coordination number 4.9, with La–O bonds of 2.40 Å. Of its oxygens, 50% also bind Si and 63% Hf. Its depths have a standard deviation of 1.6 Å.\nLu: effective coordination number 5.0, with Lu–O bonds of 2.19 Å. Of its oxygens, 49% also bind Si and 63% Hf. Its depths have a standard deviation of 1.5 Å.\nAgainst the stack with no layer, Si–O–Si bridges change by −1.9 ± 0.2 a cell, and oxygens on just one Si by +3.9 ± 0.4. Against the blank, whose HfO₂ itself opens about two bridges, they change by −0.4 ± 0.2 and +0.8 ± 0.4.\nThickness added to the stack with no layer: +1.42 ± 0.02 Å. The melt was held 1.39 Å taller, by an assumed 38.2 Å³ for each added cation with its oxygen, so this thickness mostly repeats an input.\nGap of the whole slab: 5.01 ± 0.05 eV, against 5.13 in the blank. It is r²SCAN's mean of 3.99 eV, plus the 1.03 eV that HSE06 adds in 4 of the cells.\nIn r²SCAN the highest filled state lies 93% on O, with 28% in the two unmelted outer layers. In r²SCAN the lowest empty state lies 44% on Hf, 43% on O, 7% on La, with 60% in the two unmelted outer layers. A state's shares are as our DFT code divides it among the atoms, and another division would give other shares.\nEnergy to take in a cation from La₂O₃ (space group 164, relaxed in r²SCAN in VASP) and Lu₂O₃ (space group 206, relaxed in r²SCAN in VASP): −0.24 ± 0.07 eV. It includes what the fast quench leaves in the glass.\nThe blank's layer has as many cations as this one. What HSE06 adds to the blank is taken from a blank with eight. No cell was tested for whether bonds still join the silica to the hafnia.\nr²SCAN's root mean square force on the melted atoms was 0.19 eV/Å before it relaxed them. The largest force left in a cell has a median of 0.10 eV/Å, and is at most 1.79.", "run_times": ["melt and quench of 2 cells with the learned potential PET-MAD, 64 runs (154 atoms): 2,233 to 4,545 s each on 4 vCPUs (AMD EPYC, Intel Xeon).", "r²SCAN relaxation in our DFT code, 128 runs (154 atoms): 103 to 852 s each on 16 vCPUs (AMD EPYC, Intel Xeon).", "HSE06 single point in our DFT code, 4 runs (154 atoms): 422 to 694 s each on 16 vCPUs (AMD EPYC)."]}